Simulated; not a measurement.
{"formula": "SrHf(PO4)2", "space_group": "P-3", "property": "refractive index and optical absorption", "method": {"name": "r²SCAN by independent particles, moved to HSE06's gap, without excitons, local fields, phonons or spin–orbit coupling", "program": "dft", "known_error": "In our tests on 54 crystals with direct gaps over 1.2 eV, it missed the refractive index measured below the gap by 3% on average, while Abbe numbers were about a quarter too high, and absorption near the edge was often only half the measured."}, "notes": ["The onsets share the error of HSE06's gap. In our tests on 19 crystals other than halides to which it gave over 6 eV, HSE06 missed the measured gap, mostly an edge of absorption, by 0.65 eV on average, and was usually too narrow.", "The remaining notes are on the crystal's structure and ground state.", "The gap in r²SCAN is typically 20 to 30% too narrow, by our tests."], "caution": "The crystal's structure or ground state is in some doubt; see the notes after the results.", "structure": {"cell": {"a": 5.155, "c": 7.149}, "sites": [["Sr", "1a", 0, 0, 0], ["Hf", "1b", 0, 0, 0.5], ["P", "2d", "1/3", "2/3", 0.2403], ["O", "2d", "1/3", "2/3", 0.0304], ["O", "6g", 0.1211, 0.3495, 0.3178]], "relaxed_in": "r²SCAN", "starting_structure": "a calculated one from the Alexandria database"}, "values": {"refractive_index_at_long_wavelengths": 1.68, "electronic_permittivity": 2.82, "refractive_index_at_589_nm": 1.7, "refractive_index_at_589_nm_by_polarisation": {"across c": 1.68, "along c": 1.72}, "birefringence_at_long_wavelengths": 0.036, "birefringence_at_589_nm": 0.037, "abbe_number": 60, "onset_of_direct_absorption_at_1_per_μm_eV": 6.5, "onset_above_band_gap_eV": 0.12, "onset_of_direct_absorption_at_10_per_μm_eV": 6.9, "direct_absorption_at_589_nm_per_μm": 0, "efficiency_of_an_ideal_solar_cell_0.5_μm_thick_by_direct_absorption_percent": 0.0}, "ground_state": {"method": "r²SCAN", "program": "dft", "energy_above_hull_meV_per_atom": 28, "magnetic_order": "none"}, "notes_on_the_results": {"notes": ["Every transition is moved up by 1.16 eV, which makes the least direct gap 6.49 eV, as in HSE06. The band gap in HSE06 is 6.38 eV, and without phonons nothing is absorbed between the two.", "The transition across r²SCAN's least direct gap, at Γ, is allowed: its Kane energy 2|p|²/m is 2.00 eV, as a mean over polarisations (3.0 across c and 0.00 along c). That is summed over the 2 transitions within about 0.03 eV of the lowest.", "Some polarisation reaches 1 per μm at 6.49 eV, and at 6.79 eV all of them do, a spread of 0.29 eV. By axis, it is first reached at 6.49 eV across c and 6.79 eV along c.", "Up to 13 eV, the mean ε₂, smoothed by 0.1 eV, has peaks of 2.8 at 7.7 eV, 3.2 at 9.7 eV, 3.1 at 11.5 eV and 3.2 at 12.7 eV.", "The remaining notes are on the crystal's structure and ground state.", "Another structure of this formula, one built by analogy with a form of SrTiP₂O₈, in space group C2/c, lies 24 meV per atom below the crystal."]}, "run_times": {"this_property": ["HSE06 single point with band energies (12 atoms, 36 k-points, bands at 3 k-points): 13 s on 16 vCPUs (AMD EPYC).", "r²SCAN single point with independent-particle optics (12 atoms, 150 k-points, 75-point k-mesh for the optics, 93 bands, k·p interpolation between the k-points): 35 s on 4 vCPUs (AMD EPYC).", "r²SCAN single point with independent-particle optics (12 atoms, 150 k-points, 1 k-point for the optics, 33 empty bands): 15 s on 4 vCPUs (AMD EPYC).", "Together these used 6.8 vCPU-minutes."]}}